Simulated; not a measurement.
{"formula": "KCu2SnF8", "space_group": "P-1", "property": "magnetic ground state among collinear orders", "method": {"name": "r²SCAN", "program": "dft", "known_error": "On oxides and halides that come out as metals without a U in our tests, it told rightly whether a magnet has a net moment or is an antiferromagnet in 25 of 44, and gave moments to 32 of 38 that have no magnetic order. Its competing phases and elements may have used any of our builds. Put on one zero, their energies agreed within 0.13 meV per atom in nine of ten, but about one magnetic run in fifty ended in another state."}, "notes": ["The moments are spins alone, and a site's is that within a sphere whose radius is about 0.4 of its atom's shortest bond.", "A label such as F4 counts that element's sites, in the structure's order.", "The values with spin–orbit coupling rest on a further run, with no atom moved and the spins started along c. All the others leave it out.", "Without a U, r²SCAN can turn an insulating oxide or halide with moments into a metal.", "r²SCAN can give a metal moments that are too large, or that the real one lacks, and can choose the wrong order."], "caution": "Some of these results are doubtful; see the notes after them.", "structure": {"cell": {"a": 4.799, "b": 5.262, "c": 7.504, "alpha": 75.44, "beta": 79.47, "gamma": 81.05}, "sites": [["K", "1a", 0, 0, 0], ["Cu", "2i", 0.4311, 0.4757, 0.2125], ["Sn", "1b", 0, 0, 0.5], ["F", "2i", 0.1471, 0.7558, 0.7173], ["F", "2i", 0.2207, 0.7875, 0.3254], ["F", "2i", 0.306, 0.2328, 0.4537], ["F", "2i", 0.4365, 0.2747, 1.0147]], "relaxed_in": "r²SCAN", "starting_structure": "a calculated one from the Alexandria database"}, "values": {"magnetic_order": "ferromagnetic", "kind_of_order_is_decided_in_this_method": false, "net_moment_μB_per_formula_unit": 1.0, "magnetisation_T": 0.065, "site_moments_μB": {"Cu": 0.42, "F4": 0.05}, "spin_polarisation_at_fermi_level_percent": -100, "whole_band_gap_of_the_insulating_spin_eV": 2.2, "with_spin_orbit": {"sizes_of_spin_moments_μB": {"Cu": 0.42}, "net_spin_moment_μB_per_formula_unit": 0.99}, "without_it_on_the_same_k_points": {"sizes_of_spin_moments_μB": {"Cu": 0.42}, "net_spin_moment_μB_per_formula_unit": 1.0}, "list_of_orders": [{"order": "parallel spins", "energy_meV_per_magnetic_atom": 0}, {"order": "spins opposed in none of the Cu–Cu pairs at 3.09 Å, all at 4.56 Å, all at 4.80 Å and none at 5.26 Å", "energy_meV_per_magnetic_atom": 0.6}, {"order": "spins opposed in none of the Cu–Cu pairs at 3.09 Å, all at 4.56 Å, all at 4.80 Å and all at 5.26 Å", "energy_meV_per_magnetic_atom": 0.7}, {"order": "spins opposed in none of the Cu–Cu pairs at 3.09 Å, none at 4.56 Å, none at 4.80 Å and all at 5.26 Å", "energy_meV_per_magnetic_atom": 0.7}, {"order": "spins opposed in all of the Cu–Cu pairs at 3.09 Å, none at 4.56 Å, none at 4.80 Å and none at 5.26 Å", "energy_meV_per_magnetic_atom": 25}]}, "ground_state": {"method": "r²SCAN", "program": "dft", "energy_above_hull_meV_per_atom": 88}, "notes_on_the_results": {"notes": ["By their coarse meshes of k-points, the list's energies can be several meV off.", "The polarisation is averaged over about 0.1 eV, and is negative since it favours the minority spin.", "The magnetic order is undecided, since the lowest states are too close to rank with confidence. One of them has opposed spins and no net moment, and the values are for another.", "This is the lowest state found from 18 collinear starts. The list's distances and energies, per Cu, are from rougher runs with fewer k-points, on the structure relaxed from parallel spins. With the full k-points, and relaxed only where that promised a gain, the best other state lies 0.6 meV per Cu higher. The list leaves out further states, from +2.0 up.", "The ground state's Fermi level lies about 0.2 eV above a gap of about 1.0 eV, with 1 electron between them for every 12 atoms, and about 0.2 eV below a gap of about 0.6 eV, with 1 hole between them for every 12 atoms. It is a half-metal, with its gap in the majority spin."]}}